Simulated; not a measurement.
{"formula": "WNi5Pt6", "space_group": "Immm", "property": "relaxed structure and formation energy", "method": {"name": "r²SCAN", "program": "our DFT code", "known_error": "On magnetic metals in our tests, it missed measured formation enthalpies by 0.08 eV per atom and volumes by 2% on average. Its competing phases and elements may have used any of our builds. Put on one zero, their energies agreed within 0.13 meV per atom in nine of ten, but about one magnetic run in fifty ended in another state."}, "notes": ["A learned potential took the relaxation's first steps, and DFT finished it. No distortion of lower symmetry was looked for, except any that an order of spins or orbitals brings, so the crystal may be unstable against one.", "The values with spin–orbit coupling rest on a further run, with no atom moved and the spins started along c. All the others leave it out. In our tests on six compounds, our DFT code and VASP differed by 0.01 eV per atom on average in the coupling's effect on the formation energy.", "The hull is built from a list of measured and predicted phases of these elements, in the same method. Most of those were relaxed by a learned potential and then loosely by DFT, which in a few left the potential's cell as it was.", "In our tests the cohesive energies of 22 transition metals missed by 0.4 eV per atom on average, and a compound carries its elements' errors in proportion.", "The states at the Fermi level are averaged over about 0.1 eV.", "A label such as Ni1 counts that element's sites, in the structure's order.", "The formation energy is relative to bcc W, ferromagnetic fcc Ni and fcc Pt.", "Our list of phases has no other structure of this formula, so none was compared.", "r²SCAN can give a metal moments that are too large, or that the real one lacks, and can choose the wrong order."], "values": {"formation_energy_eV_per_atom": -0.189, "energy_above_hull_meV_per_atom": 0, "cohesive_energy_eV_per_atom": 5.63, "band_gap_eV": 0.0, "states_at_fermi_level_per_eV_per_atom": 0.68, "unenhanced_sommerfeld_coefficient_mJ_per_K2_per_mol_of_atoms": 1.61, "density_g_per_cm3": 16.96, "volume_Å3_per_atom": 13.45, "magnetic_order": "ferrimagnetic", "kind_of_order_is_decided_in_this_method": true, "net_moment_μB_per_formula_unit": 1.98, "formation_energy_with_spin_orbit_eV_per_atom": -0.179, "band_gap_with_spin_orbit_eV": 0.0, "states_at_fermi_level_with_spin_orbit_per_eV_per_atom": 0.71, "dimensions_of_bonding": 3, "is_polar": false, "nearest_neighbours_Å": {"Ni–Pt": 2.61, "W–Ni": 2.65}, "neighbours": {"W": "4 Ni at 2.65 Å and 8 Pt (4 at 2.67 and 4 at 2.68 Å) [cuboctahedron]", "Ni1": "8 Pt (4 at 2.61 and 4 at 2.65 Å) and 4 Ni at 2.73 Å [cuboctahedron]", "Ni2": "8 Pt (4 at 2.63 and 4 at 2.64 Å) and 4 Ni (2 at 2.73 and 2 at 2.77 Å) [cuboctahedron]", "Ni3": "8 Pt (2 at 2.61, 4 at 2.66 and 2 at 2.70 Å), 2 W at 2.65 Å and 2 Ni at 2.77 Å [cuboctahedron]", "Pt1": "6 Ni (4 at 2.61 and 2 at 2.64 Å), 2 W at 2.67 Å and 4 Pt at 2.73 Å [cuboctahedron]", "Pt2": "7 Ni at 2.63 to 2.70 Å, 1 W at 2.68 Å and 4 Pt (2 at 2.69 and 2 at 2.73 Å) [cuboctahedron]"}, "shortest_distances_of_other_pairs_Å": {"W–W": 3.83}, "lowest_mixture_of_other_formulas": [{"formula": "NiPt", "space_group": "P4/mmm", "share_of_atoms": 0.583, "formation_energy_eV_per_atom": -0.132, "structure_is_from": "the Materials Project"}, {"formula": "WPt2", "space_group": "Immm", "share_of_atoms": 0.25, "formation_energy_eV_per_atom": -0.348, "structure_is_from": "the Materials Project"}, {"formula": "Ni3Pt", "space_group": "Pm-3m", "share_of_atoms": 0.167, "formation_energy_eV_per_atom": -0.09, "structure_is_from": "the Materials Project"}], "energy_above_that_mixture_meV_per_atom": -10}, "structure": {"cell": {"a": 3.829, "b": 7.291, "c": 11.562}, "sites": [["W", "2a", 0, 0, 0], ["Ni", "2d", 0.5, 0, 0.5], ["Ni", "4i", 0, 0, 0.3319], ["Ni", "4j", 0.5, 0, 0.1584], ["Pt", "4h", 0, 0.2442, 0.5], ["Pt", "8l", 0, 0.2521, 0.1681]], "relaxed_in": "r²SCAN", "before_relaxation": {"source": "a calculated one from the Alexandria database", "space_group": "Immm", "cell": {"a": 3.856, "b": 7.415, "c": 11.58}, "sites": [["W", "2a", 0, 0, 0], ["Ni", "2d", 0.5, 0, 0.5], ["Ni", "4i", 0, 0, 0.334], ["Ni", "4j", 0.5, 0, 0.1596], ["Pt", "4h", 0, 0.2465, 0.5], ["Pt", "8l", 0, 0.2513, 0.1679]]}}, "notes_on_the_results": {"notes": ["The relaxed crystal is itself among the listed phases, one from Alexandria."]}, "run_times": {"relaxation_and_ground_state": ["The learned potential PET-OMat, first guess at the structure, which DFT may not use (12 atoms): 9 s on 4 vCPUs (AMD EPYC).", "Our DFT code, r²SCAN single point, 2 runs (12 atoms): 17 s (300 k-points, light settings) and 20 s (72 k-points, spin-polarised) on 4 vCPUs (AMD EPYC).", "Our DFT code, r²SCAN single point, 32 runs (spin-polarised): from 10 s (12 atoms, 300 k-points, light settings) to 2.3 min (24 atoms, 180 k-points, light settings) on 16 vCPUs (AMD EPYC), summing to 21 min.", "Our DFT code, r²SCAN relaxation, 3 runs (12 atoms, spin-polarised): from 27 s (288 k-points, 5 steps) to 39 s (540 k-points, 4 steps) on 16 vCPUs (AMD EPYC), summing to 93 s.", "Our DFT code, r²SCAN single point with band energies (12 atoms, 540 k-points, bands at 233 k-points, spin-polarised): 42 s on 16 vCPUs (AMD EPYC).", "Our DFT code, r²SCAN single point with density of states (12 atoms, 135 k-points, 1,080-point k-mesh for the density of states, spin-polarised): 34 s on 16 vCPUs (AMD EPYC).", "Our DFT code, r²SCAN+SOC single point with density of states (12 atoms, 135 k-points, 1,080-point k-mesh for the density of states): 52 s on 16 vCPUs (AMD EPYC).", "Together these used 6.7 vCPU-hours."]}}